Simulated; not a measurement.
{"formula": "Sr2AuIn", "space_group": "P2_1/m", "property": "plasma frequency and Fermi velocity", "method": {"name": "r²SCAN", "program": "The DFT code and BoltzTraP2 26.3.1", "known_error": "In our tests on 28 metals, its plasma frequencies missed the measured ones by 13% in the median and were mostly too high, most of all in the magnets Fe and FeSn, at 1.7 and 2.6 times the measured."}, "notes": ["BoltzTraP2 interpolated the bands from 1596 irreducible k-points. The sums over the Fermi surface are at 300 K, without spin–orbit coupling. The plasma frequency is Drude's, unscreened. All electrons are taken to have one mean free path λ, which isn't calculated. Correlations that make electrons heavier are left out."], "structure": {"cell": {"a": 6.435, "b": 4.601, "c": 9.352, "beta": 107.3}, "sites": [["Sr", "2e", 0.1978, 0.25, 0.417], ["Sr", "2e", 0.7272, 0.25, 0.9389], ["Au", "2e", 0.1492, 0.25, 0.787], ["In", "2e", 0.6414, 0.25, 0.2856]], "relaxed_in": "r²SCAN", "starting_structure": "a calculated one from the Alexandria database"}, "values": {"plasma_frequency_eV": 3.26, "rms_fermi_velocity_1e5_m_per_s": 4.48, "resistivity_times_mean_free_path_1e-16_ohm_m2": 23.5, "lowest_plasma_frequency_eV": 1.99, "highest_plasma_frequency_eV": 4.82, "resistivity_times_mean_free_path_along_best_axis_1e-16_ohm_m2": 11.2, "resistivity_times_mean_free_path_along_worst_axis_1e-16_ohm_m2": 54.5}, "ground_state": {"method": "r²SCAN", "program": "dft", "energy_above_hull_meV_per_atom": 68, "magnetic_order": "none"}, "notes_on_the_results": {"notes": ["The plasma frequency is 4.82 eV along b, 2.15 at 10° from the normal to the bc plane and 1.99 at 10° from c, with a root mean square of 3.26. On their own k-mesh, these sums have 0.67 states per eV and atom at the Fermi level.", "The resistivity times λ is 11.2 × 10⁻¹⁶ Ω m² along b, 50.8 at 7° from the normal to the bc plane and 54.5 at 7° from c, with a harmonic mean of 23.5."]}, "run_times": {"this_property": ["r²SCAN single point with band energies, 7 runs (8 atoms, 168 k-points): from 7 s (bands at 88 k-points) to 50 s (bands at 1,596 k-points) on 16 vCPUs, summing to 3.7 min.", "BoltzTraP2, band interpolation and Boltzmann transport, 4 runs (8 atoms, 5 bands): from 4 s (88 irreducible k-points) to 9 s (1,596 irreducible k-points) on 4 vCPUs (AMD EPYC), summing to 23 s.", "Together these used 61 vCPU-minutes."]}}